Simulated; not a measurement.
{"formula": "WMo2Se6", "space_group": "P3m1", "property": "Raman spectrum", "method": {"name": "harmonic modes at Γ, from force constants by displacements in r²SCAN+rVV10, and Born charges and Raman tensors by perturbation theory in r²SCAN, with Placzek's formula for a powder's areas at 532 nm and 300 K, off resonance", "program": "The DFT code, with our own scripts for the modes, their symmetries and their areas", "known_error": "In our tests on 40 insulators, half of 110 measured Raman lines were met within 1.4%, and nine in ten within 7%; the line of largest area was the one that is measured strongest in 8 of 10 crystals (whose spectra we took from memory), and no efficiency was set against a measured one."}, "notes": ["Strongest means of largest area. Widths aren't calculated, and a narrow line may stand taller.", "Only a few kinds of bond are examined in naming a mode's motion, so it may also stretch others.", "Polar modes are given at their transverse frequencies, with only the Raman area that is scattered within about 15 cm⁻¹ of those. Their longitudinal and oblique waves scatter at other frequencies, and are left out of the lines, the total and the shares.", "Stability away from Γ wasn't calculated.", "The values leave out spin–orbit coupling."], "caution": "Some of these results are doubtful; see the notes after them.", "structure": {"cell": {"a": 3.303, "c": 20.275}, "sites": [["W", "1a", 0, 0, 0], ["Mo", "1a", 0, 0, 0.3535], ["Mo", "1b", "1/3", "2/3", 0.6765], ["Se", "1a", 0, 0, 0.5947], ["Se", "1a", 0, 0, 0.7583], ["Se", "1b", "1/3", "2/3", 0.0821], ["Se", "1b", "1/3", "2/3", 0.2718], ["Se", "1b", "1/3", "2/3", 0.4353], ["Se", "1b", "1/3", "2/3", 0.9179]], "relaxed_in": "r²SCAN+rVV10", "starting_structure": "a calculated one from the Alexandria database"}, "values": {"lines_allowed_by_symmetry": 16, "strongest_line_cm-1": 246, "strongest_line_percent_of_area": 37, "strongest_line_efficiency_1e-9_per_cm_per_sr": 1300, "total_efficiency_1e-9_per_cm_per_sr": 3500, "lines": [{"frequency_cm-1": 4, "symmetry": "E", "area_percent_of_strongest": null, "kinetic_energy_and_motion": "Se 55%, W 25%, Mo 20%"}, {"frequency_cm-1": 21, "symmetry": "E", "area_percent_of_strongest": null, "kinetic_energy_and_motion": "Se 60%, Mo 33%"}, {"frequency_cm-1": 31, "symmetry": "A1", "area_percent_of_strongest": null, "kinetic_energy_and_motion": "Se 53%, W 30%, Mo 17%"}, {"frequency_cm-1": 37, "symmetry": "A1", "area_percent_of_strongest": null, "kinetic_energy_and_motion": "Se 61%, Mo 36%"}, {"frequency_cm-1": 168, "symmetry": "E", "area_percent_of_strongest": "<1", "kinetic_energy_and_motion": "Se 100%"}, {"frequency_cm-1": 169, "symmetry": "E", "area_percent_of_strongest": "<1", "kinetic_energy_and_motion": "Se 100%"}, {"frequency_cm-1": 175, "symmetry": "E", "area_percent_of_strongest": "<1", "kinetic_energy_and_motion": "Se 100%; stretches W–Se"}, {"frequency_cm-1": 244, "symmetry": "A1", "area_percent_of_strongest": 1, "kinetic_energy_and_motion": "Se 100%; stretches Mo–Se"}, {"frequency_cm-1": 246, "symmetry": "A1", "area_percent_of_strongest": 100, "kinetic_energy_and_motion": "Se 100%; stretches Mo–Se"}, {"frequency_cm-1": 248, "symmetry": "E", "area_percent_of_strongest": 24, "kinetic_energy_and_motion": "Se 54%, W 46%; stretches W–Se"}, {"frequency_cm-1": 253, "symmetry": "A1", "area_percent_of_strongest": 92, "kinetic_energy_and_motion": "Se 100%; stretches W–Se"}, {"frequency_cm-1": 287, "symmetry": "E", "area_percent_of_strongest": 36, "kinetic_energy_and_motion": "Mo 62%, Se 38%; stretches Mo–Se"}, {"frequency_cm-1": 287, "symmetry": "E", "area_percent_of_strongest": 14, "kinetic_energy_and_motion": "Mo 62%, Se 38%; stretches Mo–Se"}, {"frequency_cm-1": 309, "symmetry": "A1", "area_percent_of_strongest": "<1", "kinetic_energy_and_motion": "Se 54%, W 46%; stretches W–Se"}, {"frequency_cm-1": 354, "symmetry": "A1", "area_percent_of_strongest": "<1", "kinetic_energy_and_motion": "Mo 62%, Se 38%; stretches Mo–Se"}, {"frequency_cm-1": 355, "symmetry": "A1", "area_percent_of_strongest": "<1", "kinetic_energy_and_motion": "Mo 62%, Se 38%; stretches Mo–Se"}], "optical_modes_by_where_symmetry_allows_them": {"Raman and infrared": "8A1 + 8E"}, "mean_electronic_permittivity": 11.86}, "ground_state": {"method": "r²SCAN+rVV10", "program": "dft", "energy_above_hull_meV_per_atom": 9, "magnetic_order": "none"}, "notes_on_the_results": {"notes": ["Its lines under 50 cm⁻¹ aren't counted among the strongest, in the shares or in the efficiencies. They lie close to the laser's own line, and their areas go nearly as the inverse square of an unsure frequency. As calculated, and in percent of the strongest line above 50 cm⁻¹, those areas are 129 at 4, 23 at 21, 11 at 31 and under 1 at 37 cm⁻¹.", "The line at 253 cm⁻¹ is 92% as strong as the strongest, so a small error could make them change places.", "A spectrum might not resolve the strongest and the lines at 244.4 and 247.7 cm⁻¹. As one line, they would have an efficiency of 1613 × 10⁻⁹ per cm and steradian, but only vibrations that symmetry makes equal count as one line here.", "In the vibration at 246 cm⁻¹, with the largest move of an atom taken as 0.1 Å, the first-order changes of length include +0.06 to +0.07 Å for Mo–Se (2.53 Å long) and −0.02 Å for W–Se (2.53 Å long).", "For the three strongest lines above 50 cm⁻¹, the sites with at least 15% of the kinetic energy are: Se1 (27%), Se2 (27%), Se5 (21%) and Se4 (21%) in the A1 line at 246 cm⁻¹; Se6 (48%) and Se3 (48%) in the A1 line at 253 cm⁻¹; Mo2 (60%), Se2 (18%) and Se1 (18%) in the E line at 287 cm⁻¹. An element's sites are numbered in the structure's order.", "With a least direct gap of only 1.37 eV in r²SCAN+rVV10, the Raman strengths are rough, and in our test a gap of 1.2 eV gave ZnO the wrong strongest line. They grow fast as a gap narrows, so any error in the gap shows in them, and a laser of 2.33 eV that is near the real gap, or above it, gives other strengths, by resonance.", "The lowest frequency is too near zero to tell whether the crystal would distort, since for such a vibration a real one under 20 cm⁻¹ can't be told from an imaginary one.", "The remaining notes are on the crystal's structure and ground state.", "In a separate calculation of its elastic constants at 0 K, a strain lowered the structure's energy, so it came out mechanically unstable. These values are for it undistorted.", "At its size, the gap in r²SCAN+rVV10 is typically 20 to 40% too narrow, by our tests, and can be under half the real one."]}, "run_times": {"this_property": ["r²SCAN+rVV10 finite-difference Γ-point phonons with their ground state (9 atoms, 144 k-points): 89 s on 16 vCPUs (AMD EPYC).", "r²SCAN DFPT permittivity and Born charges with their ground state (9 atoms, 144 k-points, further k-points of its own for the field's response): 29 s on 16 vCPUs (AMD EPYC).", "r²SCAN DFPT Raman tensors and χ⁽²⁾ with their ground state (9 atoms, 98 k-points, 507-point k-mesh for the density and further k-points of its own for the field's response): 4.6 min on 16 vCPUs (AMD EPYC).", "Together these used 1.8 vCPU-hours."]}}